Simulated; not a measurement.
{"material": "amorphous Ta₅₃Si₂₁Al₁₃Ti₁₃ oxide", "nominal_atomic_percent": {"Al": 4.06, "O": 68.75, "Si": 6.56, "Ta": 16.56, "Ti": 4.06}, "how_its_cells_were_made": "The learned potential PET-MAD-S 1.6 cooled 6 melts of about 97 atoms (starting temperature 3800 to 4500 K) at 84 to 98 K/ps, with its pressure corrected to DFT's, to 45% of their starting temperature, and then to 300 K in a few ps. VASP, in r²SCAN+rVV10 without spin, then relaxed each glass's atoms and volume at 0 K. Springs kept the hot anions from pairing. So fast a quench leaves more disorder than a real glass has, and the composition may really crystallise or unmix.", "cell": "Number 3 of 6. One cell's values scatter about the glass's.", "atoms_in_the_cell": {"Al": 4, "O": 66, "Si": 6, "Ta": 16, "Ti": 4}, "structure": {"method": "A learned potential's quench, last relaxed in r²SCAN+rVV10 by our DFT code.", "cubic_cell_side_angstrom": 11.054, "positions_angstrom": {"Al": [[8.75, 2.8, 9.51], [10.66, 10.37, 10.95], [6.08, 6.54, 8.58], [3.53, 6.33, 1.66]], "O": [[5.27, 3.65, 5.64], [7.0, 8.29, 2.18], [9.51, 4.24, 0.78], [1.07, 5.3, 5.64], [7.0, 1.56, 6.83], [3.04, 8.89, 4.17], [2.0, 9.13, 1.47], [10.11, 7.94, 8.09], [6.72, 1.14, 4.26], [4.51, 0.63, 0.07], [6.55, 6.53, 10.24], [0.12, 0.55, 7.16], [7.76, 8.79, 5.24], [8.91, 10.11, 0.17], [9.39, 6.56, 5.91], [5.97, 2.65, 1.95], [5.87, 5.03, 7.8], [3.16, 2.19, 1.75], [0.33, 5.45, 10.55], [3.33, 4.96, 6.99], [8.09, 10.17, 7.8], [1.84, 3.46, 9.06], [10.1, 4.99, 3.6], [7.32, 7.45, 7.73], [4.99, 7.11, 5.45], [6.38, 11.04, 1.78], [10.53, 2.94, 9.83], [3.35, 4.7, 1.17], [2.56, 1.06, 8.21], [0.24, 5.89, 7.94], [8.2, 3.93, 6.13], [7.27, 6.3, 4.18], [5.1, 0.29, 8.62], [7.28, 4.98, 1.35], [0.3, 8.77, 10.63], [3.63, 7.41, 0.34], [1.83, 7.33, 9.4], [4.49, 2.8, 8.0], [1.89, 7.67, 6.61], [6.09, 9.66, 10.53], [0.25, 9.88, 3.6], [1.86, 3.99, 3.21], [0.41, 7.34, 4.32], [9.11, 1.95, 2.28], [4.08, 0.42, 3.37], [0.54, 3.04, 6.98], [0.3, 0.39, 9.76], [10.46, 9.06, 6.02], [4.53, 7.34, 8.38], [7.78, 2.38, 10.93], [4.19, 9.45, 6.61], [4.76, 6.85, 2.8], [1.0, 3.33, 0.9], [4.32, 0.95, 6.17], [3.44, 9.71, 9.82], [5.67, 9.61, 4.28], [8.35, 4.52, 9.36], [9.32, 7.04, 10.72], [10.86, 1.22, 4.28], [8.63, 10.37, 2.98], [8.86, 0.22, 5.69], [1.96, 6.62, 2.59], [2.01, 10.85, 5.42], [0.07, 0.2, 1.32], [7.67, 3.66, 3.75], [9.03, 1.58, 8.29]], "Si": [[10.92, 3.99, 11.04], [4.8, 10.55, 10.0], [4.75, 4.14, 7.14], [8.29, 0.64, 7.22], [4.11, 1.25, 7.76], [2.38, 3.57, 1.7]], "Ta": [[7.83, 3.13, 1.59], [0.13, 10.86, 5.47], [4.78, 1.24, 1.81], [1.54, 8.59, 3.15], [1.49, 4.49, 7.57], [8.07, 5.65, 10.81], [0.8, 1.69, 8.57], [0.86, 5.46, 3.84], [11.01, 7.11, 9.63], [8.62, 5.19, 4.8], [7.28, 9.7, 0.96], [6.0, 7.68, 3.83], [3.86, 10.57, 5.01], [3.8, 7.67, 6.76], [6.87, 2.73, 5.3], [8.55, 8.52, 6.95]], "Ti": [[7.52, 10.52, 4.36], [0.14, 7.28, 6.34], [10.15, 0.5, 2.71], [2.45, 8.5, 10.71]]}}, "density": {"method": "The volume that VASP's r²SCAN+rVV10 gave after the learned potential's quench.", "known_error": "It was 4% from the measured density (root mean square) in 45 oxide glasses and dense films.", "g_per_cm3": 5.43}, "thermal_conductivity": {"method": "Calculated by the harmonic theory of Allen and Feldman, in r²SCAN+rVV10 without spin, by our plane-wave PAW DFT code. That relaxed the cell's atoms again at its volume, to 0.003 eV/Å, and found its force constants by perturbation theory, at 500 eV and Γ. They were interpolated to 4×4×4 wavevectors, with the long-ranged forces of the Born charges. A mode's diffusivity sums its couplings to the others by the heat flux, and we gave that sum's delta function a Gaussian's standard deviation of 1.2 meV, which is four spacings of the lower half of the modes. The modes have Bose–Einstein statistics, and the structure is frozen at every temperature. Anharmonicity, the long free paths of sound waves, any electrons' heat and a film's interfaces are left out.", "known_error": "It usually reads low, and it failed its check on films. For about 55 bulk oxide glasses at room temperature, it gave a median 0.8 of the measured value, and 0.65 to 1.1 for eight in ten. About a quarter of those were measured as diffusivities, which we multiplied by our own heat capacities. For 19 oxide and nitride films the median was 0.8 too, but that range was 0.5 to 1.6, and it predicted the changes between one laboratory's films no better than assuming none. In–Zn and In–Ga–Zn oxides read 0.45 to 0.75, and no oxide of Hf or Zr could be checked. Other temperatures are nearly unchecked, and the cold values can be much lower still, as Si₃N₄'s was at 100 K.", "cautions": ["Some of these results are doubtful; see the notes after them."], "at_300_k_w_per_m_k": 0.666, "along_x_y_and_z_at_300_k_w_per_m_k": [0.662, 0.689, 0.645], "by_temperature_w_per_m_k": {"100 K": 0.351, "150 K": 0.469, "200 K": 0.554, "250 K": 0.617, "300 K": 0.666, "400 K": 0.732, "500 K": 0.773, "600 K": 0.799}, "notes_on_the_results": {"cautions": ["In this cell, some interpolated modes away from Γ are imaginary, and are left out."]}}, "dielectric_response": {"method": "Perturbation theory in r²SCAN+rVV10 by our DFT code, on a shifted 2×2×2 mesh, with the ions' part from the harmonic modes at Γ. One soft mode can dominate that part in a cell.", "known_error": "These weren't themselves checked against measurements. In 356 oxide cells both constants were a median 2% above those of a method in VASP, whose static constant erred by about 25% against measured oxides. That one was 1.6 to 1.8 times too high for five of nine films with much La or Zr, and only 0.4 to 0.6 of the four highest measured constants, those of Nb₂O₅, SrTa₂O₆, LaLuO₃ and a bismuth borate.", "electronic_dielectric_constant": 3.53, "static_dielectric_constant": 12.2, "mean_born_charges_e": {"Al": 3.28, "O": -2.15, "Si": 3.78, "Ta": 5.5, "Ti": 4.54}}, "run_times": ["r²SCAN+rVV10 relaxation, perturbation theory with a field and Allen–Feldman sums in our DFT code (96 atoms): 519 s on 16 vCPUs (AMD EPYC)."]}